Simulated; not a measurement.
{"material": "amorphous SiO₂/largely crystalline HfO₂ with an oxide layer of 75% La and 25% Al", "family": "dipole layers between amorphous silica and largely crystalline hafnia", "design": {"dopant": "La", "codopant": "Al", "share": 25}, "added_cations_1e14_per_cm2": {"Al": 1.81, "La": 5.44}, "method": "Learned potentials made this structure. NEP89 quenched the two films, and PET-MAD relaxed them, and then, with every mass set to 25 u, melted the middle of the stack at 5000 K, held it at 3200 K for 4.5 ps, cooled it to 1400 K in 9 ps and then to 100 K, and relaxed it. r²SCAN at 500 eV (PAW, Γ point, dipole correction) then relaxed it for up to 12 steps, towards 0.12 eV/Å. Atoms tagged 0 stayed where the potentials put them, and those tagged 2 moved as one body. The undoped stacks' and crystalline oxides' values were calculated beforehand in the DFT code, with the same PAW files. A threshold shift is the vacuum step of a blank, which is the same stack with a layer of HfO₂, less this stack's.", "check_against_measurements": "This method missed its check: for six elements, differences between mean shifts were 0.32 V off, where 0.25 was allowed and predicting no change gives 0.44. That supports a large change's direction, and not its size. The other quantities are unchecked. Measured with Al alone, in other stacks: +40 mV for each 10¹⁴/cm² (Suarez-Segovia et al., IEEE Electron Device Letters), and +0.12 V for 0.56 nm of its oxide (Zheng et al., IEEE Transactions on Electron Devices, 2022).", "limits": "There is no silicon channel, gate metal or fixed charge, and the layer was put at the interface by hand. The potentials have no explicit long-range electrostatics. PET-MAD's energies favour large dipoles more than r²SCAN's do, so it probably exaggerates differences between layers. The slab's free faces can set its gap. The melt's height is fixed by an assumed volume for each oxide, which the added thickness mostly repeats.", "note": "This is one small glass. Its step scatters from glass to glass by 0.6 to 1.2 V, depending on the layer, so only the mean of many is a prediction. A state's shares are as the DFT code divides it among the atoms, and another division would give other shares.", "zero_of_the_shifts": "The blank only adds HfO₂ to HfO₂, which should shift nothing, yet its vacuum step lies 0.26 ± 0.05 V from that of the stack with no layer, for an unknown cause. So the zero of these shifts is unsure by about that much, and those from the blank were mostly more negative than the measured ones.", "threshold_shift_of_all_cells_V": {"mean": -0.486, "standard_error": 0.073, "cells": 128, "mean_from_the_stack_with_no_layer": -0.221}, "r2SCAN": {"vacuum_step_hafnia_less_silica_eV": -3.845, "slab_gap_eV": 0.318, "highest_filled_state_shares": {"Si": 0.07, "O": 0.93, "Hf": 0.0, "La": 0.0, "Al": 0.0}, "lowest_empty_state_shares": {"Si": 0.0, "O": 0.4, "Hf": 0.59, "La": 0.02, "Al": 0.0}, "threshold_shift_V": 3.224, "largest_force_left_eV_per_angstrom": 0.074, "dopants": {"Al": {"effective_coordination_number": 4.33, "oxygen_bond_angstrom": 1.79, "share_of_its_oxygens_on_Si": 0.89, "share_of_its_oxygens_on_Hf": 0.22}, "La": {"effective_coordination_number": 5.49, "oxygen_bond_angstrom": 2.432, "share_of_its_oxygens_on_Si": 0.36, "share_of_its_oxygens_on_Hf": 0.6}}, "Si_O_Si_bridges": 41, "oxygens_on_one_Si": 14, "O_O_bonds": 0}, "structure_from_the_learned_potentials": {"cell_angstrom": [10.5, 10.5, 29.0], "elements": "Si O O Si Si O O O O Si O O O Si O Si O Si O O O O Si O Si Si Si Si O O Si O O O Si Si Si Si O O O O Si O O O Si O O O O O O O O Si O O O O O O O O O Si O Si O Si O Si O O O Hf O O Hf O Hf Hf Hf O O Hf Hf O Hf O O O Hf O Hf O O O O O Hf Hf O O Hf O Hf O O O O O O Hf Hf O O Hf O O O O O Hf O Hf O O O Hf O Hf O O O Hf Hf O O Hf O O O O La O O La O O O O Al O O La Al O La O La O O La", "tags": "01111010111010101101110001110011001101001000010100111111110111100010000121221121212121122221121111212221221111211112212212112222221221121211212111111111111111111111", "positions_angstrom": [[6.169, 8.598, 8.395], [0.441, 10.48, 11.676], [9.75, 3.237, 9.471], [9.661, 9.986, 10.806], [7.433, 6.938, 13.51], [3.147, 6.063, 6.636], [2.872, 5.494, 11.261], [7.966, 6.501, 5.892], [5.581, 8.326, 9.972], [7.588, 9.792, 13.185], [5.163, 2.932, 15.04], [3.481, 0.656, 8.056], [7.454, 3.917, 14.211], [1.668, 5.991, 7.326], [8.573, 9.651, 11.946], [1.436, 3.488, 6.027], [2.378, 9.609, 13.146], [1.736, 0.455, 12.456], [7.749, 8.847, 8.586], [2.412, 4.126, 13.596], [5.007, 1.278, 10.08], [1.756, 7.785, 11.088], [9.06, 3.06, 6.372], [9.16, 4.525, 7.017], [2.323, 1.757, 8.243], [10.174, 3.967, 10.822], [3.548, 4.585, 12.462], [1.7, 6.297, 10.394], [2.502, 4.258, 5.014], [5.231, 5.897, 5.236], [9.299, 8.391, 8.429], [8.858, 3.988, 11.821], [0.892, 1.212, 8.765], [1.892, 6.64, 8.806], [5.596, 8.286, 11.595], [8.753, 4.407, 13.38], [6.396, 6.218, 6.38], [2.518, 8.072, 12.473], [6.425, 4.864, 7.317], [9.197, 1.808, 7.406], [7.866, 8.411, 14.123], [5.918, 7.503, 7.235], [6.14, 3.351, 6.74], [2.119, 2.193, 6.691], [5.834, 2.175, 7.81], [2.918, 2.75, 9.411], [3.899, 4.96, 5.663], [6.082, 9.598, 12.532], [10.445, 3.09, 5.432], [4.702, 3.563, 5.991], [2.458, 4.699, 16.509], [2.863, 1.065, 11.522], [0.32, 5.452, 10.615], [0.76, 3.045, 11.574], [6.64, 7.127, 12.118], [3.75, 2.126, 10.674], [4.16, 3.279, 11.704], [9.113, 0.719, 9.915], [7.493, 2.953, 5.857], [4.731, 5.198, 13.345], [9.926, 8.67, 9.947], [10.072, 9.192, 7.322], [10.203, 4.001, 14.086], [9.209, 6.753, 8.224], [0.376, 6.528, 6.405], [5.028, 0.92, 8.474], [7.892, 0.498, 14.177], [9.854, 1.72, 8.888], [5.696, 10.062, 7.974], [9.309, 6.097, 6.775], [1.32, 4.409, 7.387], [3.678, 5.807, 16.612], [7.367, 10.032, 22.169], [5.086, 5.068, 16.352], [2.113, 2.297, 23.934], [5.617, 3.668, 22.459], [3.888, 3.348, 18.329], [9.198, 2.308, 16.31], [3.869, 6.252, 23.562], [2.151, 8.68, 20.287], [2.117, 3.667, 22.461], [7.69, 7.681, 16.433], [9.116, 8.918, 22.461], [5.574, 8.659, 20.222], [5.62, 5.106, 23.985], [5.712, 9.818, 18.324], [2.082, 4.643, 18.75], [7.366, 7.506, 21.977], [0.369, 6.253, 23.562], [0.364, 7.505, 21.977], [9.117, 7.548, 23.935], [9.114, 8.577, 20.346], [0.339, 7.138, 19.852], [5.619, 10.357, 23.984], [3.914, 2.099, 19.953], [5.648, 3.412, 20.308], [7.1, 6.046, 17.958], [9.096, 3.281, 20.131], [2.114, 7.547, 23.937], [9.07, 0.804, 20.115], [2.116, 8.917, 22.463], [7.369, 6.253, 23.561], [3.862, 7.505, 21.978], [5.913, 8.77, 16.439], [0.367, 1.004, 23.559], [0.367, 10.031, 22.171], [0.283, 2.006, 19.798], [0.179, 0.574, 18.186], [5.458, 0.866, 19.743], [2.115, 3.361, 20.375], [0.363, 2.255, 21.975], [2.16, 6.118, 20.18], [9.218, 6.381, 16.169], [7.376, 2.002, 19.793], [7.385, 7.121, 19.91], [9.117, 10.356, 23.985], [3.86, 2.255, 21.976], [5.637, 4.707, 18.574], [0.369, 4.782, 22.172], [2.118, 10.356, 23.985], [2.308, 0.926, 19.566], [5.614, 2.298, 23.93], [2.158, 10.396, 16.433], [3.84, 7.436, 19.89], [2.12, 5.105, 23.986], [3.867, 1.004, 23.56], [9.114, 2.298, 23.931], [3.867, 4.782, 22.171], [5.615, 7.548, 23.933], [9.117, 3.669, 22.459], [4.133, 7.993, 12.251], [7.368, 1.005, 23.558], [3.866, 10.031, 22.171], [3.79, 8.871, 18.274], [5.587, 6.083, 20.068], [5.616, 8.919, 22.46], [1.925, 9.824, 18.42], [7.362, 2.257, 21.974], [0.638, 5.897, 18.16], [9.099, 9.81, 18.689], [9.118, 5.107, 23.985], [9.087, 6.072, 19.834], [7.368, 4.784, 22.169], [3.159, 7.129, 15.927], [10.264, 0.544, 15.674], [1.875, 7.176, 13.621], [1.355, 1.457, 13.743], [0.797, 6.088, 15.191], [6.625, 6.391, 14.806], [7.032, 3.265, 18.143], [4.851, 0.665, 16.883], [3.815, 6.002, 18.253], [5.799, 4.66, 14.631], [8.781, 6.055, 13.334], [7.428, 0.563, 18.203], [3.948, 9.208, 15.428], [1.024, 3.153, 13.244], [0.348, 8.555, 18.403], [3.372, 2.377, 16.117], [7.433, 8.491, 18.418], [7.009, 1.786, 15.943], [8.938, 9.328, 16.574], [0.684, 3.237, 18.261], [9.154, 4.545, 17.81]]}, "structure_after_r2SCAN": {"cell_angstrom": [10.5, 10.5, 29.0], "elements": "Si O O Si Si O O O O Si O O O Si O Si O Si O O O O Si O Si Si Si Si O O Si O O O Si Si Si Si O O O O Si O O O Si O O O O O O O O Si O O O O O O O O O Si O Si O Si O Si O O O Hf O O Hf O Hf Hf Hf O O Hf Hf O Hf O O O Hf O Hf O O O O O Hf Hf O O Hf O Hf O O O O O O Hf Hf O O Hf O O O O O Hf O Hf O O O Hf O Hf O O O Hf Hf O O Hf O O O O La O O La O O O O Al O O La Al O La O La O O La", "tags": "01111010111010101101110001110011001101001000010100111111110111100010000121221121212121122221121111212221221111211112212212112222221221121211212111111111111111111111", "positions_angstrom": [[6.169, 8.598, 8.395], [0.278, 10.462, 11.826], [9.791, 3.264, 9.39], [9.619, 9.964, 10.737], [7.419, 6.794, 13.294], [3.147, 6.063, 6.636], [2.895, 5.527, 11.173], [7.966, 6.501, 5.892], [5.484, 8.339, 9.945], [7.581, 9.638, 13.047], [5.14, 2.718, 14.72], [3.481, 0.656, 8.056], [7.493, 3.774, 14.111], [1.668, 5.991, 7.326], [8.415, 9.519, 11.72], [1.436, 3.488, 6.027], [2.454, 9.705, 12.974], [1.696, 0.498, 12.324], [7.749, 8.847, 8.586], [2.343, 4.277, 13.484], [5.009, 1.29, 10.081], [1.684, 7.777, 11.073], [9.06, 3.06, 6.372], [9.16, 4.525, 7.017], [2.323, 1.757, 8.243], [10.2, 3.932, 10.758], [3.525, 4.603, 12.36], [1.667, 6.298, 10.36], [2.502, 4.258, 5.014], [5.231, 5.897, 5.236], [9.321, 8.424, 8.32], [8.883, 3.811, 11.746], [0.892, 1.212, 8.765], [1.892, 6.64, 8.806], [5.522, 8.221, 11.54], [8.779, 4.294, 13.273], [6.396, 6.218, 6.38], [2.458, 8.138, 12.408], [6.425, 4.864, 7.317], [9.197, 1.808, 7.406], [7.914, 8.24, 13.922], [5.918, 7.503, 7.235], [6.14, 3.351, 6.74], [2.119, 2.193, 6.691], [5.834, 2.175, 7.81], [2.944, 2.814, 9.338], [3.899, 4.96, 5.663], [6.004, 9.476, 12.575], [10.445, 3.09, 5.432], [4.702, 3.563, 5.991], [2.569, 4.402, 16.254], [2.736, 1.043, 11.277], [0.31, 5.444, 10.657], [0.809, 3.013, 11.493], [6.565, 7.029, 11.961], [3.721, 2.133, 10.59], [4.069, 3.224, 11.705], [9.108, 0.781, 9.961], [7.493, 2.953, 5.857], [4.744, 5.158, 13.23], [9.992, 8.712, 9.859], [10.05, 9.199, 7.221], [10.213, 3.946, 14.023], [9.209, 6.753, 8.224], [0.376, 6.528, 6.405], [5.028, 0.92, 8.474], [7.995, 0.317, 14.029], [9.854, 1.72, 8.888], [5.696, 10.062, 7.974], [9.309, 6.097, 6.775], [1.32, 4.409, 7.387], [3.791, 5.49, 16.35], [7.436, 9.706, 21.84], [5.219, 4.788, 16.132], [2.182, 1.97, 23.605], [5.686, 3.342, 22.13], [3.956, 3.062, 18.044], [9.229, 2.052, 16.068], [3.938, 5.926, 23.233], [2.207, 8.369, 19.965], [2.186, 3.34, 22.132], [7.755, 7.457, 16.139], [9.185, 8.592, 22.133], [5.644, 8.359, 19.908], [5.689, 4.78, 23.656], [5.767, 9.553, 17.999], [2.156, 4.342, 18.445], [7.435, 7.18, 21.648], [0.438, 5.927, 23.233], [0.433, 7.179, 21.648], [9.186, 7.222, 23.606], [9.194, 8.279, 20.019], [0.424, 6.847, 19.512], [5.688, 10.03, 23.655], [3.985, 1.787, 19.622], [5.715, 3.106, 20.01], [7.166, 5.753, 17.716], [9.171, 2.98, 19.818], [2.183, 7.22, 23.608], [9.145, 0.506, 19.807], [2.185, 8.591, 22.134], [7.438, 5.927, 23.232], [3.931, 7.179, 21.649], [6.004, 8.614, 16.123], [0.436, 0.678, 23.23], [0.436, 9.705, 21.842], [0.359, 1.71, 19.468], [0.257, 0.29, 17.884], [5.54, 0.574, 19.448], [2.18, 3.044, 20.061], [0.432, 1.929, 21.646], [2.223, 5.809, 19.876], [9.256, 6.154, 15.939], [7.452, 1.698, 19.475], [7.463, 6.821, 19.574], [9.186, 10.03, 23.656], [3.93, 1.929, 21.647], [5.71, 4.422, 18.317], [0.438, 4.456, 21.843], [2.187, 10.029, 23.657], [2.389, 0.618, 19.241], [5.683, 1.972, 23.601], [2.221, 10.105, 16.111], [3.913, 7.151, 19.568], [2.189, 4.779, 23.658], [3.936, 0.678, 23.231], [9.183, 1.972, 23.602], [3.936, 4.455, 21.842], [5.684, 7.221, 23.604], [9.186, 3.343, 22.13], [4.078, 7.921, 12.266], [7.437, 0.678, 23.229], [3.935, 9.705, 21.843], [3.863, 8.584, 17.967], [5.655, 5.792, 19.811], [5.686, 8.593, 22.132], [1.997, 9.537, 18.069], [7.432, 1.931, 21.646], [0.744, 5.624, 17.805], [9.174, 9.528, 18.365], [9.187, 4.78, 23.656], [9.183, 5.784, 19.509], [7.437, 4.458, 21.84], [3.3, 6.818, 15.68], [10.285, 0.309, 15.338], [1.814, 7.436, 13.683], [1.48, 1.51, 13.655], [0.903, 5.985, 15.1], [6.65, 6.238, 14.608], [7.104, 2.984, 17.862], [4.884, 0.45, 16.63], [3.902, 5.708, 17.987], [5.824, 4.454, 14.408], [8.755, 5.923, 13.105], [7.498, 0.284, 17.898], [4.017, 8.881, 15.059], [1.05, 3.178, 13.154], [0.43, 8.261, 18.06], [3.373, 2.044, 15.782], [7.496, 8.221, 18.111], [7.004, 1.603, 15.701], [9.039, 9.068, 16.283], [0.752, 2.956, 17.95], [9.215, 4.246, 17.473]]}, "run_times": ["melt and quench of 2 cells with the learned potential PET-MAD, 64 runs (164 atoms): 2,437 to 4,564 s each on 4 vCPUs (AMD EPYC, Intel Xeon).", "r²SCAN relaxation, 128 runs (164 atoms): 139 to 1,220 s each on 16 vCPUs (AMD EPYC, Intel Xeon).", "HSE06 single point, 4 runs (164 atoms): 522 to 1,167 s each on 16 vCPUs (AMD EPYC, Intel Xeon)."]}